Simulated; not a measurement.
{"formula": "Sc6RuTe2", "space_group": "P-62m", "property": "phonon-limited electrical resistivity", "method": {"name": "An attempt at harmonic phonons and their coupling to the electrons by linear response in r²SCAN, without spin–orbit coupling", "program": "dft", "known_error": "In our tests, several metals that have been made had an imaginary phonon in PBEsol, and of the 48 that didn't, three had one in r²SCAN."}, "values": {"resistivity_300K_microohm_cm": null}, "structure": {"cell": {"a": 7.733, "c": 3.838}, "sites": [["Sc", "3f", 0.387, 0, 0], ["Sc", "3g", 0.762, 0, 0.5], ["Ru", "1a", 0, 0, 0], ["Te", "2d", "1/3", "2/3", 0.5]], "relaxed_in": "r²SCAN", "starting_structure": "a calculated one from the Materials Cloud three-dimensional crystals database, as copied in the data set Massive Atomic Diversity"}, "ground_state": {"method": "r²SCAN", "program": "dft", "energy_above_hull_meV_per_atom": 0, "magnetic_order": "none"}, "notes_on_the_results": {"notes": ["No value is given. In r²SCAN it has an imaginary harmonic phonon, of 4.9i meV at Γ. The crystal may distort, or be held by its atoms' own motion, or the functional may be wrong. A mode this small can also come from too few k-points. Over the two modes of that frequency, Ru has 57% of the atoms' mean square displacement and Sc 40%. That displacement is 100% in the plane of a and b. Of the mean square motion between Ru and its nearest neighbours (Sc), 13% is along the bonds and the rest across them. The run stops at the first phonon past about 2.5i meV, so any that it hadn't reached may be more strongly imaginary."]}, "run_times": {"this_property": ["r²SCAN single point, 2 runs (9 atoms): 8 s (54 k-points) and 20 s (637 k-points) on 4 vCPUs (AMD EPYC).", "r²SCAN relaxation (9 atoms, 250 k-points, 2 steps): 19 s on 4 vCPUs (AMD EPYC).", "r²SCAN DFPT electron–phonon coupling with its ground state, Boltzmann resistivity and Eliashberg equations, stopped early after an imaginary phonon (9 atoms, 324 k-points, 12-point q-mesh): 15 min on 60 vCPUs (AMD EPYC).", "Together these used 15 vCPU-hours."]}}